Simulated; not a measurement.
{"material": "amorphous SiO₂/largely crystalline HfO₂ with an oxide layer of 75% V and 25% Ca", "family": "dipole layers between amorphous silica and largely crystalline hafnia", "design": {"dopant": "Ca", "codopant": "V", "share": 75}, "added_cations_1e14_per_cm2": {"Ca": 1.81, "V": 5.44}, "method": "Learned potentials made this structure. NEP89 quenched the two films, and PET-MAD relaxed them, and then, with every mass set to 25 u, melted the middle of the stack at 5000 K, held it at 3200 K for 4.5 ps, cooled it to 1400 K in 9 ps and then to 100 K, and relaxed it. r²SCAN at 500 eV (PAW, Γ point, dipole correction) then relaxed it for up to 12 steps, towards 0.12 eV/Å. Atoms tagged 0 stayed where the potentials put them, and those tagged 2 moved as one body. The undoped stacks' and crystalline oxides' values were calculated beforehand in the DFT code, with the same PAW files. A threshold shift is the vacuum step of a blank, which is the same stack with a layer of HfO₂, less this stack's.", "check_against_measurements": "This method missed its check: for six elements, differences between mean shifts were 0.32 V off, where 0.25 was allowed and predicting no change gives 0.44. That supports a large change's direction, and not its size. The other quantities are unchecked. No measured shift was compared for Ca. No measured shift was compared for V.", "limits": "There is no silicon channel, gate metal or fixed charge, and the layer was put at the interface by hand. The potentials have no explicit long-range electrostatics. PET-MAD's energies favour large dipoles more than r²SCAN's do, so it probably exaggerates differences between layers. The slab's free faces can set its gap. The melt's height is fixed by an assumed volume for each oxide, which the added thickness mostly repeats.", "note": "This is one small glass. Its step scatters from glass to glass by 0.6 to 1.2 V, depending on the layer, so only the mean of many is a prediction. A state's shares are as the DFT code divides it among the atoms, and another division would give other shares.", "zero_of_the_shifts": "The blank only adds HfO₂ to HfO₂, which should shift nothing, yet its vacuum step lies 0.26 ± 0.05 V from that of the stack with no layer, for an unknown cause. So the zero of these shifts is unsure by about that much, and those from the blank were mostly more negative than the measured ones.", "threshold_shift_of_all_cells_V": {"mean": -0.392, "standard_error": 0.072, "cells": 125, "mean_from_the_stack_with_no_layer": -0.116}, "r2SCAN": {"vacuum_step_hafnia_less_silica_eV": -0.776, "slab_gap_eV": 2.217, "highest_filled_state_shares": {"O": 0.95, "Si": 0.0, "Hf": 0.04, "V": 0.0, "Ca": 0.0}, "lowest_empty_state_shares": {"O": 0.26, "Si": 0.01, "Hf": 0.01, "V": 0.72, "Ca": 0.0}, "threshold_shift_V": -0.646, "largest_force_left_eV_per_angstrom": 1.228, "dopants": {"Ca": {"effective_coordination_number": 6.16, "oxygen_bond_angstrom": 2.434, "share_of_its_oxygens_on_Si": 0.55, "share_of_its_oxygens_on_Hf": 0.18}, "V": {"effective_coordination_number": 3.69, "oxygen_bond_angstrom": 1.735, "share_of_its_oxygens_on_Si": 0.29, "share_of_its_oxygens_on_Hf": 0.5}}, "Si_O_Si_bridges": 42, "oxygens_on_one_Si": 12, "O_O_bonds": 0}, "structure_from_the_learned_potentials": {"cell_angstrom": [10.5, 10.5, 30.0], "elements": "O O Si O O O O O O Si Si O Si Si Si O O O Si O O O Si O O O Si Si O O Si O O O Si O Si O O Si O O O O O Si O Si O Si Si O O Si Si Si O O O O O Si O O O O Si Si O O O O Hf Hf O Hf O O Hf O Hf O O Hf Hf O Hf O Hf O O O O O O Hf O O O O O Hf O Hf O O Hf Hf O O Hf O O O O O O O O O Hf O O O O Hf O O Hf Hf Hf O O Hf O Hf Hf O O O O O Hf O O O O V O O O Ca V O O V V V O O O O O O V O O O Ca", "tags": "1000010001111101010001000001111010010001110111011001110010010001001010101112121211112221212222111111221111212121222121221211221211112222222211221111111111111111111111111", "positions_angstrom": [[5.402, 4.386, 10.367], [2.27, 1.735, 8.58], [4.449, 5.534, 6.382], [8.019, 7.15, 5.39], [8.524, 3.012, 6.614], [9.591, 4.957, 11.195], [5.318, 6.712, 5.642], [0.569, 9.319, 8.83], [6.514, 10.289, 7.88], [2.652, 0.705, 9.826], [1.15, 0.862, 14.067], [5.651, 8.634, 9.813], [10.487, 6.018, 12.093], [0.414, 1.807, 11.349], [6.81, 8.898, 8.698], [9.849, 7.26, 12.794], [5.598, 1.404, 6.017], [8.321, 9.046, 9.324], [6.651, 0.181, 6.282], [6.735, 7.722, 7.588], [9.37, 0.597, 8.034], [2.403, 0.153, 13.282], [8.494, 4.187, 7.727], [1.124, 5.967, 8.505], [9.398, 8.479, 7.081], [2.342, 7.92, 7.359], [1.857, 1.486, 6.992], [9.906, 3.614, 10.336], [3.705, 1.182, 10.986], [0.208, 10.098, 14.469], [7.026, 8.324, 16.178], [7.057, 4.287, 8.427], [4.457, 4.588, 12.822], [2.818, 5.676, 6.288], [5.484, 4.293, 8.772], [2.912, 4.058, 14.89], [4.62, 2.615, 6.515], [8.17, 0.663, 5.845], [8.886, 5.684, 7.311], [4.288, 8.087, 10.587], [1.388, 0.251, 19.054], [3.185, 7.356, 9.597], [1.88, 10.378, 6.76], [3.442, 9.095, 11.494], [0.968, 3.205, 10.68], [2.084, 6.215, 9.871], [4.791, 5.529, 7.978], [4.218, 3.561, 14.038], [0.604, 4.598, 15.994], [1.972, 9.331, 7.994], [1.638, 6.504, 7.039], [9.354, 2.162, 10.94], [0.454, 1.781, 12.949], [4.389, 5.21, 11.333], [9.27, 1.555, 6.71], [6.573, 7.714, 5.968], [1.065, 6.724, 11.031], [0.367, 1.914, 6.433], [4.869, 4.063, 5.783], [4.084, 2.066, 13.42], [4.868, 2.918, 8.116], [9.285, 6.987, 6.428], [3.149, 9.836, 8.986], [3.419, 1.691, 17.195], [9.59, 3.572, 8.755], [6.321, 9.27, 5.495], [3.813, 0.663, 12.552], [9.541, 9.507, 8.337], [1.234, 0.559, 10.704], [3.066, 2.214, 6.195], [2.952, 5.022, 10.558], [0.346, 6.641, 6.037], [3.01, 1.6, 19.261], [10.1, 1.457, 19.096], [10.154, 5.692, 20.873], [3.113, 0.658, 23.073], [8.278, 0.274, 19.064], [8.363, 9.75, 22.594], [6.582, 6.62, 18.928], [6.612, 7.345, 24.607], [1.376, 9.478, 20.562], [4.813, 6.769, 11.453], [8.548, 5.551, 18.94], [8.196, 9.452, 20.478], [10.112, 5.906, 23.084], [3.109, 4.531, 24.558], [8.366, 3.241, 24.18], [4.541, 10.475, 18.838], [4.864, 8.492, 24.178], [6.448, 5.614, 20.754], [1.364, 7.022, 22.792], [4.861, 1.776, 22.787], [4.863, 7.024, 22.789], [3.111, 9.782, 24.541], [8.467, 2.776, 18.925], [8.562, 4.161, 20.455], [4.889, 2.463, 19.44], [1.677, 5.775, 18.927], [6.287, 8.303, 20.257], [6.376, 9.468, 17.085], [10.111, 7.344, 24.607], [3.113, 5.905, 23.084], [2.899, 3.066, 20.643], [1.456, 4.432, 20.449], [1.445, 1.721, 15.354], [10.049, 0.356, 20.911], [6.612, 5.908, 23.081], [4.64, 9.362, 20.54], [10.117, 2.091, 24.601], [3.112, 0.384, 20.992], [8.363, 8.495, 24.179], [9.954, 0.586, 17.134], [8.368, 4.5, 22.601], [1.367, 1.775, 22.782], [1.358, 9.747, 22.594], [3.444, 4.283, 17.754], [6.615, 9.787, 24.55], [8.265, 7.921, 19.105], [4.868, 9.748, 22.595], [10.118, 4.534, 24.558], [4.84, 4.174, 20.567], [3.113, 2.088, 24.607], [6.559, 0.316, 20.943], [10.438, 7.213, 17.916], [4.858, 4.498, 22.602], [4.862, 3.241, 24.182], [4.034, 9.786, 15.621], [6.613, 4.534, 24.552], [4.99, 0.4, 16.96], [6.784, 1.729, 19.407], [2.059, 3.087, 16.571], [6.803, 3.137, 20.848], [8.361, 7.024, 22.79], [10.115, 0.656, 23.074], [6.613, 2.094, 24.603], [1.363, 8.491, 24.179], [6.613, 0.659, 23.076], [3.115, 7.342, 24.61], [10.112, 9.785, 24.549], [8.364, 1.775, 22.788], [4.552, 6.681, 18.573], [2.975, 8.348, 20.383], [1.366, 3.24, 24.18], [1.363, 4.496, 22.599], [6.378, 1.902, 17.243], [10.198, 8.307, 20.48], [8.25, 0.744, 15.115], [9.372, 10.312, 15.727], [0.987, 5.258, 13.232], [6.122, 8.155, 14.812], [8.607, 8.653, 15.893], [1.42, 8.509, 12.72], [9.74, 6.946, 19.34], [0.631, 7.003, 15.056], [7.902, 4.103, 16.154], [1.48, 5.632, 14.926], [3.106, 5.922, 17.914], [4.616, 8.894, 14.279], [5.014, 10.208, 13.141], [6.123, 4.57, 18.074], [3.246, 5.48, 21.014], [2.728, 6.371, 16.343], [7.075, 6.887, 16.91], [1.277, 2.767, 18.474], [6.441, 3.639, 16.661], [3.422, 7.841, 13.925], [10.305, 3.112, 20.564], [5.393, 3.605, 15.207], [9.215, 6.127, 16.234]]}, "structure_after_r2SCAN": {"cell_angstrom": [10.5, 10.5, 30.0], "elements": "O O Si O O O O O O Si Si O Si Si Si O O O Si O O O Si O O O Si Si O O Si O O O Si O Si O O Si O O O O O Si O Si O Si Si O O Si Si Si O O O O O Si O O O O Si Si O O O O Hf Hf O Hf O O Hf O Hf O O Hf Hf O Hf O Hf O O O O O O Hf O O O O O Hf O Hf O O Hf Hf O O Hf O O O O O O O O O Hf O O O O Hf O O Hf Hf Hf O O Hf O Hf Hf O O O O O Hf O O O O V O O O Ca V O O V V V O O O O O O V O O O Ca", "tags": "1000010001111101010001000001111010010001110111011001110010010001001010101112121211112221212222111111221111212121222121221211221211112222222211221111111111111111111111111", "positions_angstrom": [[5.313, 4.209, 10.348], [2.27, 1.735, 8.58], [4.449, 5.534, 6.382], [8.019, 7.15, 5.39], [8.524, 3.012, 6.614], [9.419, 4.725, 11.216], [5.318, 6.712, 5.642], [0.569, 9.319, 8.83], [6.514, 10.289, 7.88], [2.669, 0.698, 9.825], [0.933, 0.685, 13.928], [5.617, 8.656, 9.782], [10.349, 5.732, 12.107], [0.355, 1.662, 11.245], [6.81, 8.898, 8.698], [9.521, 6.742, 12.979], [5.598, 1.404, 6.017], [8.319, 9.04, 9.328], [6.651, 0.181, 6.282], [6.735, 7.722, 7.588], [9.37, 0.597, 8.034], [2.278, 0.016, 13.242], [8.494, 4.187, 7.727], [1.124, 5.967, 8.505], [9.398, 8.479, 7.081], [2.342, 7.92, 7.359], [1.857, 1.486, 6.992], [9.831, 3.46, 10.314], [3.688, 0.98, 11.069], [0.006, 9.842, 14.056], [6.723, 7.846, 15.518], [7.057, 4.287, 8.427], [4.364, 4.603, 12.714], [2.818, 5.676, 6.288], [5.484, 4.293, 8.772], [3.002, 4.085, 14.887], [4.62, 2.615, 6.515], [8.17, 0.663, 5.845], [8.886, 5.684, 7.311], [4.378, 8.019, 10.642], [1.133, -0.276, 18.371], [2.984, 7.535, 9.872], [1.88, 10.378, 6.76], [3.905, 8.916, 11.908], [0.899, 3.107, 10.668], [1.948, 6.279, 9.933], [4.791, 5.529, 7.978], [4.18, 3.572, 13.913], [0.632, 4.492, 15.692], [1.972, 9.331, 7.994], [1.638, 6.504, 7.039], [9.308, 1.96, 10.765], [0.289, 1.628, 12.82], [4.334, 5.139, 11.23], [9.27, 1.555, 6.71], [6.573, 7.714, 5.968], [0.788, 6.629, 11.034], [0.367, 1.914, 6.433], [4.869, 4.063, 5.783], [3.722, 2.168, 13.309], [4.868, 2.918, 8.116], [9.285, 6.987, 6.428], [3.149, 9.836, 8.986], [3.278, 1.339, 16.578], [9.59, 3.572, 8.755], [6.321, 9.27, 5.495], [3.715, 0.674, 12.715], [9.541, 9.507, 8.337], [1.24, 0.464, 10.635], [3.066, 2.214, 6.195], [2.875, 5.07, 10.493], [0.346, 6.641, 6.037], [2.842, 0.946, 18.665], [9.826, 0.861, 18.509], [9.865, 4.909, 20.303], [2.881, -0.095, 22.383], [8.084, -0.343, 18.448], [8.13, 8.996, 21.904], [6.545, 6.064, 18.344], [6.379, 6.591, 23.918], [1.128, 8.865, 19.843], [4.952, 6.615, 11.213], [8.459, 4.938, 18.261], [8.027, 8.759, 19.814], [9.88, 5.152, 22.394], [2.876, 3.778, 23.868], [8.134, 2.488, 23.491], [4.356, 9.877, 18.056], [4.632, 7.739, 23.488], [6.335, 4.94, 20.111], [1.132, 6.268, 22.102], [4.629, 1.023, 22.098], [4.631, 6.27, 22.1], [2.878, 9.029, 23.851], [8.173, 2.167, 18.242], [8.258, 3.533, 19.793], [4.657, 1.848, 18.736], [1.082, 5.397, 18.599], [6.204, 7.67, 19.732], [6.179, 9.091, 16.349], [9.879, 6.59, 23.917], [2.88, 5.152, 22.394], [2.73, 2.381, 20.096], [1.172, 3.71, 19.8], [1.07, 1.576, 15.217], [9.852, -0.365, 20.245], [6.38, 5.155, 22.392], [4.458, 8.602, 19.688], [9.884, 1.338, 23.911], [2.933, -0.425, 20.269], [8.13, 7.742, 23.489], [9.57, 0.145, 16.504], [8.135, 3.747, 21.912], [1.134, 1.022, 22.092], [1.126, 8.994, 21.904], [3.214, 4.09, 17.814], [6.383, 9.034, 23.86], [8.155, 7.289, 18.455], [4.636, 8.995, 21.905], [9.885, 3.78, 23.869], [4.605, 3.54, 19.807], [2.88, 1.335, 23.918], [6.274, -0.378, 20.235], [10.133, 6.701, 17.098], [4.626, 3.744, 21.912], [4.63, 2.488, 23.493], [3.625, 8.881, 15.229], [6.381, 3.781, 23.862], [4.717, -0.072, 16.091], [6.512, 1.04, 18.742], [1.985, 2.903, 16.318], [6.524, 2.448, 20.176], [8.129, 6.271, 22.1], [9.882, -0.097, 22.385], [6.38, 1.341, 23.914], [1.131, 7.738, 23.489], [6.38, -0.095, 22.386], [2.883, 6.588, 23.92], [9.88, 9.032, 23.86], [8.132, 1.022, 22.098], [4.52, 6.463, 18.274], [2.65, 7.641, 19.342], [1.133, 2.487, 23.49], [1.131, 3.743, 21.909], [6.153, 1.374, 16.574], [10.078, 7.593, 19.772], [7.971, 0.378, 14.411], [8.985, 9.894, 15.124], [1.003, 5.037, 13.092], [5.759, 7.683, 14.16], [8.279, 8.184, 15.091], [1.068, 8.243, 12.926], [9.75, 6.213, 18.579], [0.734, 6.952, 14.803], [8.02, 3.565, 15.798], [1.567, 5.556, 14.745], [2.884, 5.817, 18.053], [4.218, 8.332, 13.731], [4.794, 10.424, 13.648], [5.982, 4.051, 17.592], [3.0, 4.902, 20.282], [2.552, 6.22, 16.49], [6.798, 6.419, 16.248], [1.127, 2.342, 18.044], [6.52, 3.144, 16.231], [3.119, 7.031, 13.598], [9.99, 2.39, 19.956], [5.512, 3.44, 14.786], [9.006, 5.859, 15.275]]}, "run_times": ["melt and quench of 2 cells with the learned potential PET-MAD, 64 runs (169 atoms): 3,159 to 12,857 s each on 4 vCPUs (AMD EPYC, Intel Xeon).", "r²SCAN relaxation, 128 runs (169 atoms): 112 to 1,063 s each on 16 vCPUs (AMD EPYC, Intel Xeon).", "HSE06 single point, 4 runs (169 atoms): 953 to 1,256 s each on 16 vCPUs (AMD EPYC, Intel Xeon)."]}